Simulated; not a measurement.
{"formula": "KAg5Cl6", "space_group": "C2/m", "property": "effective masses", "method": {"name": "r²SCAN without spin–orbit coupling or phonons, as the bare bands' conductivity masses, averaged over each edge's carriers at 300 K", "program": "The DFT code and BoltzTraP2 26.3.1", "known_error": "In our tests against HSE06 with spin–orbit coupling, r²SCAN's mean masses were 8% off for the electrons of 12 semiconductors and 13% off for the holes of nine, which were mostly too light."}, "notes": ["A carrier's mass is the harmonic mean over directions.", "The distance to the next band is the least at one k-point, among the states within 0.1 eV of the edge.", "Coordinates of k are in the reciprocal axes of the conventional cell.", "The remaining notes are on the crystal's structure and ground state.", "r²SCAN puts Cu's and Ag's filled d levels too high, so such a compound's gap is typically 1 to 2 eV too narrow, and can close."], "values": {"electron_mass_mₑ": 0.34, "electron_masses_by_direction_mₑ": {"along b": 0.35, "across that direction": 0.33}, "electron_density_of_states_mass_mₑ": 0.33, "effective_density_of_conduction_states_at_300_K_per_cm3": 4.8e+18, "conduction_bottom_at": "Γ", "distance_to_the_next_conduction_band_eV": 2.77, "hole_mass_mₑ": 1.8, "hole_masses_by_direction_mₑ": {"at 7° from [10−1]": 1.0, "at 7° from [101]": 2.6, "along b": 3.5}, "hole_density_of_states_mass_mₑ": 5.8, "effective_density_of_valence_states_at_300_K_per_cm3": 3.5e+20, "valence_top_at": "zone-boundary point k = (0, 1, 0)", "distance_to_the_next_valence_band_eV": 0.0}, "structure": {"cell": {"a": 6.936, "b": 11.997, "c": 6.911, "beta": 109.2}, "sites": [["K", "2a", 0, 0, 0], ["Ag", "2d", 0, 0.5, 0.5], ["Ag", "4g", 0, 0.3317, 0], ["Ag", "4h", 0, 0.1614, 0.5], ["Cl", "4i", 0.2615, 0, 0.7275], ["Cl", "8j", 0.2278, 0.3212, 0.7455]], "relaxed_in": "r²SCAN", "starting_structure": "a calculated one from the Alexandria database"}, "ground_state": {"method": "r²SCAN", "program": "dft", "energy_above_hull_meV_per_atom": 12, "magnetic_order": "none"}, "run_times": {"this_property": ["r²SCAN single point with band energies, 6 runs (12 atoms, 36 k-points): from 6 s (bands at 64 k-points) to 20 s (bands at 262 k-points) on 16 vCPUs, summing to 73 s.", "BoltzTraP2, band interpolation and Boltzmann transport (12 atoms, 5 bands, 703 irreducible k-points): 25 s on 4 vCPUs (Intel Xeon).", "Together these used 21 vCPU-minutes."]}}